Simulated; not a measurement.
{"formula": "ScNiPtAl", "space_group": "F-43m", "property": "plasma frequency and Fermi velocity", "method": {"name": "r²SCAN", "program": "The DFT code and BoltzTraP2 26.3.1", "known_error": "In our tests on 28 metals, its plasma frequencies missed the measured ones by 13% in the median and were mostly too high, most of all in the magnets Fe and FeSn, at 1.7 and 2.6 times the measured."}, "notes": ["BoltzTraP2 interpolated the bands from 169 irreducible k-points. The sums over the Fermi surface are at 300 K, without spin–orbit coupling, averaged over magnetic domains. The plasma frequency is Drude's, unscreened. All electrons are taken to have one mean free path λ, which isn't calculated. Correlations that make electrons heavier are left out.", "These are the figures of the magnetic order that is given, and can change much with that order."], "caution": "The crystal's structure or ground state is in some doubt; see the notes after the results.", "structure": {"cell": {"a": 6.194}, "sites": [["Sc", "4a", 0, 0, 0], ["Ni", "4c", 0.25, 0.25, 0.25], ["Pt", "4d", 0.75, 0.75, 0.75], ["Al", "4b", 0.5, 0.5, 0.5]], "relaxed_in": "r²SCAN", "starting_structure": "a calculated one from the Open Quantum Materials Database"}, "values": {"plasma_frequency_eV": 3.5, "rms_fermi_velocity_1e5_m_per_s": 4.55, "resistivity_times_mean_free_path_1e-16_ohm_m2": 19.0}, "ground_state": {"method": "r²SCAN", "program": "dft", "energy_above_hull_meV_per_atom": 67, "magnetic_order": "antiferromagnetic"}, "notes_on_the_results": {"notes": ["On their own k-mesh, these sums have 0.34 states per eV and atom at the Fermi level.", "The remaining notes are on the crystal's structure and ground state.", "Only some starts reach its moments, and DFT often gives such a metal moments that the real one lacks, so this one's may not be real."]}, "run_times": {"this_property": ["r²SCAN single point with band energies, 3 runs (8 atoms, 2,048 k-points, spin-polarised): from 23 s (bands at 169 k-points) to 36 s (bands at 320 k-points) on 16 vCPUs (AMD EPYC), summing to 83 s.", "BoltzTraP2, band interpolation and Boltzmann transport, 2 runs (8 atoms, 10 bands): 6 s (88 irreducible k-points) and 7 s (169 irreducible k-points) on 4 vCPUs (AMD EPYC).", "Together these used 23 vCPU-minutes."]}}